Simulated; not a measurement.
{"formula": "Zr2NiRuBi2", "space_group": "I-42d", "property": "electric field gradients and quadrupole couplings", "method": {"name": "r²SCAN", "program": "our DFT code", "known_error": "In our tests on 74 crystals, 83 quadrupole couplings of various elements lay typically 10% from the measured ones, and within 25% four times in five, though small ones can be far off."}, "notes": ["The gradients are for atoms at rest. Vzz is the tensor's principal value of largest size. A coupling is the size of eQVzz/h, for the isotope's tabulated quadrupole moment Q (Stone, IAEA, INDC(NDS)-0833, 2021, and for Bi arXiv:2503.19488). The gradients are calculated with harder PAW data than usual, which can change the gradients at elements other than Bi by about a tenth.", "Spin–orbit coupling is left out, which can move the gradients at and beside Bi. In our tests it moved some heavy elements' by next to nothing, and Bi's in Bi₂Se₃ by over half.", "The gradient at Ni is less sure than the known error says. In our repeats of gradients over 0.3 × 10²¹ V/m² that passed our other checks, our DFT code's and VASP's sizes differed by over a quarter at 17 of 48 sites of Ni and 12 of 44 of Ir, against 4% of all others.", "The remaining notes are on the crystal's structure and ground state.", "Without spin–orbit coupling, the gap in r²SCAN of a compound of Pb, Bi or Po can be far wider than the real one, as it is in PbTe and Bi₂Te₃."], "caution": "Some of these results are doubtful; see the notes after them.", "values": {"sites": {"Zr": {"Vzz_1e21_V_per_m2": 3.62, "asymmetry": 0.94, "isotope": "91Zr", "quadrupole_coupling_size_MHz": 15.4, "highest_NQR_line_MHz": 4.12}, "Ni": {"Vzz_1e21_V_per_m2": -0.27, "asymmetry": 0.0, "isotope": "61Ni", "quadrupole_coupling_size_MHz": 1.04, "highest_NQR_line_MHz": 0.521}, "Ru": {"Vzz_1e21_V_per_m2": 0.6, "asymmetry": 0.0, "isotope": "101Ru", "quadrupole_coupling_size_MHz": 6.66, "highest_NQR_line_MHz": 2.0}, "Bi": {"Vzz_1e21_V_per_m2": -11.6, "asymmetry": 0.95, "Vzz_axis": "at 89° to its shortest bond (to Ni)", "isotope": "209Bi", "quadrupole_coupling_size_MHz": 119, "highest_NQR_line_MHz": 18.2}}}, "structure": {"cell": {"a": 6.333, "c": 12.638}, "sites": [["Zr", "8d", 0.2538, 0.25, 0.125], ["Ni", "4a", 0, 0, 0], ["Ru", "4b", 0, 0, 0.5], ["Bi", "8d", 0.7592, 0.25, 0.125]], "relaxed_in": "r²SCAN", "starting_structure": "a calculated one from the Open Quantum Materials Database"}, "ground_state": {"method": "r²SCAN", "program": "our DFT code", "energy_above_hull_meV_per_atom": 0, "magnetic_order": "none"}, "notes_on_the_results": {"notes": ["By Löwdin's projections, Bi's p orbital along the axis of Vzz holds 1.23 electrons, and the two across it 1.23 each on average. These counts move charge from anions to cations, so they compare only between sites with like neighbours, and to about 0.03 electron. In our tests an imbalance of under 0.2 electron followed the gradient poorly.", "Where the asymmetry is near 1, Vzz's sign and axis say little."]}, "run_times": {"this_property": ["Our DFT code, r²SCAN single point with electric field gradients (12 atoms, 147 k-points, 800 eV cutoff): 43 s on 4 vCPUs (AMD EPYC).", "Our DFT code, r²SCAN single point (12 atoms, 147 k-points): 23 s on 4 vCPUs (AMD EPYC).", "Together these used 4.4 vCPU-minutes."]}}